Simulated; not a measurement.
{"formula": "BaO", "space_group": "Fm-3m", "property": "relaxed structure and formation energy", "method": {"name": "r²SCAN+rVV10", "program": "dft"}, "notes": ["A learned potential took the relaxation's first steps, and DFT finished it. No distortion of lower symmetry was looked for, except any that an order of spins or orbitals brings, so the crystal may be unstable against one.", "The hull is built from a list of measured and predicted phases of these elements, in the same method. Most of those were relaxed by a learned potential and then loosely by DFT, which in a few left the potential's cell as it was.", "The formation energy is relative to bcc Ba and O₂ molecules.", "The gap in r²SCAN+rVV10 is typically 20 to 30% too narrow, by our tests."], "caution": "Some of these results are doubtful; see the notes after them.", "structure": {"cell": {"a": 5.518}, "sites": [["Ba", "4a", 0, 0, 0], ["O", "4b", 0.5, 0.5, 0.5]], "relaxed_in": "r²SCAN+rVV10", "before_relaxation": {"source": "a calculated one from the Alexandria database", "space_group": "P4_2/mnm", "cell": {"a": 7.183, "c": 4.402}, "sites": [["Ba", "4f", 0.1865, 0.1865, 0], ["O", "4g", 0.1769, 0.8231, 0]]}}, "values": {"formation_energy_eV_per_atom": -2.831, "energy_above_hull_meV_per_atom": 0, "cohesive_energy_eV_per_atom": 5.37, "band_gap_eV": 2.27, "gap_is_direct": true, "least_direct_gap_eV": 2.27, "density_g_per_cm3": 6.06, "volume_Å3_per_atom": 21.0, "magnetic_order": "none", "dimensions_of_bonding": 3, "is_polar": false, "nearest_neighbours_Å": {"Ba–O": 2.76}, "neighbours": {"Ba": "6 O at 2.76 Å [BaO₆ octahedron]", "O": "6 Ba at 2.76 Å"}, "shortest_distances_of_other_pairs_Å": {"Ba–Ba": 3.9}, "lowest_mixture_of_other_formulas": [{"formula": "Ba4O3", "space_group": "R-3m", "share_of_atoms": 0.7, "formation_energy_eV_per_atom": -2.382, "structure_is_from": "Alexandria"}, {"formula": "BaO2", "space_group": "I4/mmm", "share_of_atoms": 0.3, "formation_energy_eV_per_atom": -2.167, "structure_is_from": "the Materials Project"}], "energy_above_that_mixture_meV_per_atom": -513}, "measured": ["Measured at an unlisted temperature: a = 5.523 Å (Wyckoff, Crystal Structures, volume 1, 1963; COD 9008599). That cell is probably in the old kX units, and so may be 0.2% too short. The relaxed volume is 0.3% smaller.", "The measured enthalpy of formation is −2.841 eV per atom, at room temperature, taken here to be of the form with space group Fm-3m (quoted by Friedrich et al., arXiv:1811.08952, 2018).", "The measured cohesive energy is 5.04 eV per atom, with the zero-point motion left in, extrapolated to 0 K, from enthalpies of formation and atomisation (assessed by Santana et al., arXiv:1608.06321, 2016).", "The measured bulk modulus is 75.4 GPa (quoted by Toher et al., arXiv:1611.05714, 2016).", "The measured isotropic shear modulus is 35.4 GPa (quoted by Toher et al., arXiv:1611.05714, 2016).", "The measured isotropic Poisson's ratio is 0.297 (quoted by Toher et al., arXiv:1611.05714, 2016).", "The measured melting point is 2246 K (quoted by Seko et al., arXiv:1310.1546, 2013).", "The measured heat capacity is 23.65 J/(K·mol of atoms), at 298.15 K (quoted by the CRC Handbook of Chemistry and Physics, 2000).", "The measured standard entropy is 36.05 J/(K·mol of atoms), at 298.15 K (quoted by the CRC Handbook of Chemistry and Physics, 2000).", "The measured highest zone-centre phonon that isn't an LO mode is 146 cm⁻¹ (quoted by Rakesh Roshan et al., arXiv:2110.13857, 2021).", "The measured static permittivity is 34, from 248 to 333 K, by dielectric measurement (quoted by Young and Frederikse, Journal of Physical and Chemical Reference Data, 1973).", "The measured electronic permittivity is 3.83 (quoted on the web site homepages.ucl.ac.uk).", "The measured electron affinity is 0.57 eV (quoted on the web site homepages.ucl.ac.uk).", "The measured elastic constants are C₁₁ = 126.1 GPa, C₁₂ = 50 GPa and C₄₄ = 33.7 GPa (quoted by Morozovska et al., arXiv:0910.2421, 2009).", "A measured enthalpy of formation is usually for about 298 K, and from the elements in their standard states. It includes zero-point motion and the heat that the compound and its elements take up from 0 K, which a calculated formation energy leaves out.", "A measured cohesive energy includes spin–orbit coupling, which usually lowers it, and which matters only with heavier elements. Zero-point motion, which a calculated one leaves out, lowers it too, unless that has been taken out.", "Measured: band gap 3.8 eV (cubic, 300 K).", "Measured: band gap 4.0 eV (rocksalt).", "Measured: band gap 4.2 eV (single crystal).", "Measured: cohesive energy 5.12 eV per atom (atomization enthalpy at 298 K, from measured heats, thermochemical cycle).", "Measured: cohesive energy 983 kJ/mol (298 K, standard enthalpy of atomisation).", "Measured: cohesive energy 235 kcal/mol, or 5.1 eV per atom (six-coordinate structure).", "Measured: density 5.992 g/cm³.", "Measured: density 5.992 g/cm³ (rock salt, 298 K, X-ray density).", "Measured: formation enthalpy -559 kJ/mol (298 K).", "Measured: formation enthalpy -553.5 kJ/mol, or -2.868 eV/atom (NaCl type, 298 K).", "Measured: formation enthalpy -548 kJ/mol (298.15 K).", "Measured: smallest direct gap 3.98 eV (NaCl type, single crystal, 2 K, direct gap at X point)."], "notes_on_the_results": {"notes": ["The crystal's relaxation moved far from the starting structure.", "The crystal's relaxation began in space group P4_2/mnm with 8 atoms in the primitive cell, and ended within 0.03 Å of the higher symmetry of space group Fm-3m.", "Through its 6 O, Ba shares edges with 12 Ba, and corners with 6 Ba (Ba–O–Ba 180°).", "Another structure of this formula, one from the Materials Project in space group P6_3/mmc, lies 9 meV per atom above the crystal.", "The relaxed crystal is itself among the listed phases, one from the Materials Project, and the Materials Project or the COD lists a sample in its space group.", "No moments survive from a start with parallel spins.", "The band gap is direct, at X."], "on_the_method": {"known_error": "On compounds with a large volume per atom in our tests, it missed measured formation enthalpies by 0.06 eV per atom and volumes by 1.7% on average. Its competing phases and elements may have used any of our builds. Put on one zero, their energies agreed within 0.13 meV per atom in nine of ten, but about one magnetic run in fifty ended in another state."}}, "run_times": {"relaxation_and_ground_state": ["The learned potential PET-MAD, first guess at the structure, which DFT may not use (8 atoms): 9 s on 4 vCPUs (AMD EPYC).", "r²SCAN+rVV10 single point, 3 runs: from 4 s (2 atoms, 1,024 k-points) to 8 s (8 atoms, 48 k-points, spin-polarised) on 4 vCPUs (AMD EPYC), summing to 19 s.", "r²SCAN+rVV10 relaxation, 3 runs: from 4 s (2 atoms, 6×6×6 k-mesh, 2 steps) to 10 s (8 atoms, 48 k-points, 10 steps) on 4 vCPUs (AMD EPYC), summing to 23 s.", "r²SCAN+rVV10 relaxation (8 atoms, 250 k-points, 4 steps): 10 s on 16 vCPUs (AMD EPYC).", "r²SCAN+rVV10 single point with band energies, 3 runs (2 atoms, 6×6×6 k-mesh): from 4 s (bands at 17 k-points) to 5 s (bands at 6 k-points) on 4 vCPUs (AMD EPYC), summing to 14 s.", "Together these used 7.0 vCPU-minutes."]}}